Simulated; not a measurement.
{"material": "YAs on c-BN(001)", "family": "contacts to nitride semiconductors", "design": {"semiconductor": "c-BN", "face": "(001)", "contact": "YAs"}, "name": "YAs on c-BN(001)", "semiconductor": "c-BN", "semiconductor_face": "(001)", "contact": "YAs", "contact_structure": "rock salt", "contact_space_group": "Fm-3m", "spin": "none, so any magnetic order is left out", "terminating_element": null, "segregated_element": null, "method": "Periodic cells of alternating semiconductor and contact, each with two interfaces and its own orientation of the contact, which takes the strain. The learned potential PET-MAD chose each cell's endings and arrangement. Our DFT code then relaxed all but the semiconductor's middle in r²SCAN (PAW, 480 eV). A barrier joins r²SCAN's Fermi level to the bulk's HSE06 band edges through the electrostatic potential in that middle, with spin–orbit coupling in the valence edge. It and the interface energy are means of the cell's two interfaces. The interface energy is against the bulk semiconductor and the strained contact, whose strain energy is the learned potential's, at the chemical potentials given, which are in the middle of any range that is left free, and against the pure element for any added atoms. That with no reservoir has each cell at the potentials that favour it least, of those that the two crystals allow. A relaxation has settled once its forces are under 0.12 eV/Å and the next step promises under 0.03 eV, or once they are under 0.35 eV/Å and two steps have gained under 0.03 eV.", "check_against_measurements": {"summary": "This method failed its comparison with measurements on such contacts. Against published electron barriers of 13 contacts on GaN and AlN, it was 1.16 eV off (root mean square), though studies of n-type and p-type layers differ by more than that among themselves. Within one study, the difference between two contacts was 1.00 eV off, which is worse than the 0.42 eV of predicting none. AlGaN₂, BN, most compounds and interface energies are unchecked. That comparison came before the search was made to favour stoichiometric faces, and a rerun of most of its cases was still worse than predicting none. The calculated gaps of GaN and AlN are 3.15 and 5.61 eV, against a measured 3.43 (Liu et al., MRS Proceedings) and 6.02 (Physical Review B 82, 075208, 2010). So these values are this method's, and aren't known to be a real contact's.", "properties": {}}, "notes": ["with one cell, the barrier is that of the arrangement found, and another search could give a different one", "arsenic's chemical potential is against its layers as r²SCAN relaxed them, which lie much further apart than in grey arsenic", "every interface is clean and at 0 K; the search lets the outer 3 to 4 Å of each crystal mix, which for a reactive metal can take up most or all of the contact, as that may be only 11 Å thick", "the search is short and can miss the lowest arrangement, and the barriers have no image lowering or band bending", "the k-mesh is shifted to leave out the zone's centre, so states at a band's very edge aren't sampled; a negative barrier means that the Fermi level lies in the band, and its size is rough", "VASP supplied the band edges' small steps from the k-mesh to the true extrema, and the spin–orbit shift", "in choosing the cells, any more or less N than a stoichiometric face has was priced at whichever end of the semiconductor's range of chemical potentials favours it least"], "electron_barrier_eV": 3.59, "hole_barrier_eV": 2.2, "hse06_band_gap_eV": 5.78, "interface_energy_J_per_m2": 4.39, "interface_energy_with_no_reservoir_J_per_m2": 4.71, "values_are": "means over the cells", "cells_without_a_result": 0, "barrier_standard_error_eV": 0.27, "barrier_standard_error_is": "from the 0.27 eV by which such a contact's cells usually scatter", "chemical_potentials_against_the_elements_eV": {"B": -1.32, "N": -1.32, "Y": -1.83, "As": -1.83}, "cells": [{"contact_face": "(100)", "contact_strains_percent": [-1.9, -1.9], "area_angstrom2": 32.6, "formula": "As10B49N50Y10", "electron_barrier_eV": 3.59, "hole_barrier_eV": 2.2, "interface_energy_J_per_m2": 4.39, "k_mesh": [6, 6, 1], "largest_force_eV_per_angstrom": 0.244, "relaxation_settled": true, "thickest_mixed_layer_angstrom": 0.0, "contact_atoms": 20, "contact_atoms_over_3.6_angstrom_from_the_semiconductors": 12, "structure_from_the_learned_potential": {"lattice_angstrom": [[2.555, 5.11, 0.0], [-5.11, 2.555, 0.0], [1.238, -2.702, 33.005]], "species": ["As", "As", "Y", "Y", "As", "As", "Y", "Y", "B", "B", "N", "N", "N", "N", "N", "B", "B", "B", "B", "B", "N", "N", "N", "N", "N", "B", "B", "B", "B", "B", "N", "N", "N", "N", "N", "B", "B", "B", "B", "B", "N", "N", "N", "N", "N", "B", "B", "B", "B", "B", "N", "N", "N", "N", "N", "B", "B", "B", "B", "B", "N", "N", "N", "N", "N", "B", "B", "B", "B", "B", "N", "N", "N", "N", "N", "B", "B", "B", "B", "B", "N", "N", "N", "N", "N", "B", "B", "B", "B", "B", "N", "N", "N", "N", "N", "B", "B", "B", "B", "B", "N", "N", "N", "N", "N", "B", "B", "Y", "Y", "As", "As", "Y", "Y", "As", "As", "Y", "Y", "As", "As"], "cartesian_positions_angstrom": [[0.61, 4.441, -13.582], [-3.179, 3.244, -13.561], [-1.91, 5.773, -13.6], [-0.659, 1.913, -13.599], [-0.708, 1.512, -10.788], [-1.866, 6.149, -10.782], [-2.984, 3.641, -9.793], [0.402, 4.017, -9.789], [-1.413, 6.331, -8.853], [-1.149, 1.333, -8.855], [-3.843, 5.115, -8.162], [-1.304, 2.552, -8.123], [-1.262, 5.116, -8.12], [-3.838, 2.449, -8.091], [1.271, 5.212, -8.091], [-2.612, 5.091, -7.281], [0.044, 2.575, -7.279], [-2.554, 2.536, -7.206], [-5.114, 2.556, -7.214], [-0.011, 5.122, -7.206], [-2.561, 3.822, -6.317], [-0.003, 3.838, -6.318], [-2.579, 6.385, -6.308], [0.015, 1.284, -6.314], [-0.004, 6.383, -6.276], [-1.281, 3.83, -5.428], [1.266, 3.834, -5.419], [-3.832, 3.837, -5.419], [-1.266, 1.283, -5.414], [-1.294, 6.383, -5.407], [-1.274, 2.558, -4.511], [1.278, 5.114, -4.512], [-1.288, 5.1, -4.511], [-3.837, 5.114, -4.509], [-3.84, 2.558, -4.51], [-0.003, 5.11, -3.618], [-2.558, 2.556, -3.616], [-2.56, 5.109, -3.611], [-0.003, 0.0, -3.612], [-0.002, 2.556, -3.611], [0.0, 6.387, -2.71], [-2.555, 3.832, -2.71], [-2.555, 6.387, -2.71], [0.0, 1.278, -2.71], [0.0, 3.832, -2.71], [1.278, 3.832, -1.807], [-1.278, 1.278, -1.807], [-1.278, 3.832, -1.807], [-1.278, 6.387, -1.807], [-3.832, 3.832, -1.807], [1.278, 5.11, -0.903], [-1.278, 2.555, -0.903], [-1.278, 5.11, -0.903], [-3.832, 2.555, -0.903], [-3.832, 5.11, -0.903], [-2.555, 5.11, 0.0], [0.0, 0.0, 0.0], [0.0, 2.555, 0.0], [0.0, 5.11, 0.0], [-2.555, 2.555, 0.0], [-2.555, 6.387, 0.903], [0.0, 1.278, 0.903], [0.0, 3.832, 0.903], [0.0, 6.387, 0.903], [-2.555, 3.832, 0.903], [-1.278, 3.832, 1.807], [-1.278, 6.387, 1.807], [-3.832, 3.832, 1.807], [1.278, 3.832, 1.807], [-1.278, 1.278, 1.807], [-1.278, 5.11, 2.71], [-3.832, 2.555, 2.71], [-3.832, 5.11, 2.71], [1.278, 5.11, 2.71], [-1.278, 2.555, 2.71], [0.002, 2.556, 3.617], [0.001, 5.107, 3.62], [-2.555, 2.552, 3.614], [-2.553, 5.11, 3.62], [-0.0, -0.002, 3.614], [-2.557, 3.826, 4.507], [-2.557, 1.278, 4.512], [-0.006, 1.276, 4.51], [-2.566, 6.393, 4.512], [0.002, 3.826, 4.516], [-1.286, 6.392, 5.409], [-3.831, 3.831, 5.418], [-1.279, 3.814, 5.411], [-1.279, 1.27, 5.422], [1.275, 3.829, 5.429], [-1.292, 5.102, 6.276], [-3.833, 2.568, 6.304], [1.264, 5.11, 6.305], [-1.273, 2.533, 6.316], [-3.827, 5.1, 6.321], [-0.029, 5.094, 7.188], [-2.552, 2.546, 7.224], [-2.554, 5.11, 7.229], [-0.008, 0.044, 7.261], [0.032, 2.487, 7.3], [-0.107, 6.374, 8.085], [-0.018, 3.856, 8.098], [-2.556, 6.39, 8.096], [-2.449, 3.83, 8.13], [0.028, 1.25, 8.171], [-1.343, 6.485, 8.837], [-1.205, 3.655, 8.852], [1.135, 5.306, 9.655], [-3.582, 4.346, 10.041], [-0.962, 3.033, 10.754], [-1.572, 6.649, 10.809], [-0.698, 3.078, 13.589], [-1.949, 6.886, 13.598], [-3.278, 4.349, 13.542], [0.634, 5.6, 13.612], [-3.253, 4.332, 16.491], [0.602, 5.621, 16.513], [-0.691, 3.076, 16.503], [-1.961, 6.876, 16.501]]}, "structure_relaxed_in_r2scan": {"lattice_angstrom": [[2.555, 5.11, 0.0], [-5.11, 2.555, 0.0], [1.262, -2.575, 33.186]], "species": ["As", "As", "Y", "Y", "As", "As", "Y", "Y", "B", "B", "N", "N", "N", "N", "N", "B", "B", "B", "B", "B", "N", "N", "N", "N", "N", "B", "B", "B", "B", "B", "N", "N", "N", "N", "N", "B", "B", "B", "B", "B", "N", "N", "N", "N", "N", "B", "B", "B", "B", "B", "N", "N", "N", "N", "N", "B", "B", "B", "B", "B", "N", "N", "N", "N", "N", "B", "B", "B", "B", "B", "N", "N", "N", "N", "N", "B", "B", "B", "B", "B", "N", "N", "N", "N", "N", "B", "B", "B", "B", "B", "N", "N", "N", "N", "N", "B", "B", "B", "B", "B", "N", "N", "N", "N", "N", "B", "B", "Y", "Y", "As", "As", "Y", "Y", "As", "As", "Y", "Y", "As", "As"], "cartesian_positions_angstrom": [[0.627, 4.455, -13.611], [-3.175, 3.211, -13.613], [-1.904, 5.738, -13.698], [-0.644, 1.928, -13.698], [-0.556, 1.17, -10.802], [-1.99, 6.493, -10.802], [-2.909, 3.738, -9.656], [0.364, 3.924, -9.656], [-1.429, 6.39, -8.856], [-1.116, 1.272, -8.856], [-3.826, 5.109, -8.138], [-1.289, 2.536, -8.197], [-1.253, 5.127, -8.198], [-3.83, 2.476, -8.078], [1.285, 5.185, -8.078], [-2.595, 5.113, -7.255], [0.052, 2.547, -7.255], [-2.546, 2.533, -7.205], [-5.106, 2.55, -7.2], [0.002, 5.13, -7.203], [-2.549, 3.826, -6.332], [-0.007, 3.835, -6.335], [-2.57, 6.382, -6.312], [0.006, 1.275, -6.316], [-0.0, 6.388, -6.291], [-1.277, 3.832, -5.429], [1.271, 3.83, -5.415], [-3.833, 3.831, -5.42], [-1.27, 1.28, -5.408], [-1.288, 6.387, -5.41], [-1.272, 2.559, -4.515], [1.274, 5.112, -4.511], [-1.281, 5.108, -4.518], [-3.829, 5.106, -4.516], [-3.832, 2.554, -4.509], [-0.005, 5.109, -3.612], [-2.55, 2.556, -3.612], [-2.553, 5.11, -3.611], [-0.002, 0.0, -3.611], [0.004, 2.555, -3.612], [0.0, 6.387, -2.71], [-2.555, 3.832, -2.71], [-2.555, 6.387, -2.71], [0.0, 1.278, -2.71], [0.0, 3.832, -2.71], [1.278, 3.832, -1.807], [-1.278, 1.278, -1.807], [-1.278, 3.832, -1.807], [-1.278, 6.387, -1.807], [-3.832, 3.832, -1.807], [1.278, 5.11, -0.903], [-1.278, 2.555, -0.903], [-1.278, 5.11, -0.903], [-3.832, 2.555, -0.903], [-3.832, 5.11, -0.903], [-2.555, 5.11, 0.0], [0.0, 0.0, 0.0], [0.0, 2.555, 0.0], [0.0, 5.11, 0.0], [-2.555, 2.555, 0.0], [-2.555, 6.387, 0.903], [0.0, 1.278, 0.903], [0.0, 3.832, 0.903], [0.0, 6.387, 0.903], [-2.555, 3.832, 0.903], [-1.278, 3.832, 1.807], [-1.278, 6.387, 1.807], [-3.832, 3.832, 1.807], [1.278, 3.832, 1.807], [-1.278, 1.278, 1.807], [-1.278, 5.11, 2.71], [-3.832, 2.555, 2.71], [-3.832, 5.11, 2.71], [1.278, 5.11, 2.71], [-1.278, 2.555, 2.71], [0.0, 2.562, 3.613], [0.0, 5.112, 3.612], [-2.555, 2.556, 3.611], [-2.555, 5.113, 3.612], [-0.0, 0.0, 3.614], [-2.553, 3.835, 4.512], [-2.556, 1.279, 4.513], [-0.001, 1.281, 4.512], [-2.558, 6.389, 4.516], [0.008, 3.836, 4.517], [-1.28, 6.395, 5.41], [-3.834, 3.84, 5.415], [-1.272, 3.824, 5.406], [-1.276, 1.276, 5.415], [1.28, 3.837, 5.429], [-1.279, 5.107, 6.292], [-3.839, 2.569, 6.312], [1.27, 5.108, 6.333], [-1.276, 2.545, 6.315], [-3.827, 5.121, 6.332], [-0.023, 5.112, 7.206], [-2.558, 2.559, 7.198], [-2.536, 5.116, 7.207], [0.002, 0.052, 7.254], [-0.004, 2.515, 7.254], [-0.073, 6.396, 8.078], [-0.022, 3.855, 8.197], [-2.538, 6.373, 8.194], [-2.484, 3.832, 8.078], [-0.004, 1.284, 8.136], [-1.274, 6.546, 8.852], [-1.286, 3.68, 8.854], [1.182, 5.471, 9.655], [-3.74, 4.756, 9.659], [-1.38, 3.119, 10.8], [-1.177, 7.102, 10.801], [-0.641, 3.19, 13.7], [-1.94, 7.003, 13.696], [-3.226, 4.472, 13.617], [0.646, 5.723, 13.615], [-3.212, 4.454, 16.594], [0.631, 5.732, 16.593], [-0.657, 3.183, 16.594], [-1.924, 7.003, 16.594]]}}], "notes_on_the_results": {"notes": ["the search could add or remove atoms at the chemical potentials given, as if from a reservoir, and the interface energy includes what that gained; had the two crystals been their only source, with pure elements left over, the same cells would give 4.71 J/m², or less if those elements reacted in turn"]}, "run_times": ["structure search with the learned potential PET-MAD (119 atoms): 755 s on 16 vCPUs (AMD EPYC).", "r²SCAN relaxation in our DFT code (119 atoms): 206 s on 16 vCPUs (AMD EPYC).", "r²SCAN single point in our DFT code (119 atoms): 393 s on 16 vCPUs (AMD EPYC)."]}